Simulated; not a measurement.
{"formula": "BaZn2P2", "space_group": "I4/mmm", "property": "effective masses", "method": {"name": "r²SCAN without spin–orbit coupling or phonons, as the bare bands' conductivity masses, averaged over each edge's carriers at 300 K", "program": "The DFT code and BoltzTraP2 26.3.1"}, "notes": ["A carrier's mass is the harmonic mean over directions.", "The distance to the next band is the least at one k-point, among the states within 0.1 eV of the edge.", "Coordinates of k are in the reciprocal axes of the conventional cell.", "The remaining notes are on the crystal's structure and ground state.", "A real form can lie above another if it is made at high pressure or temperature. DFT can also misrank two forms, as r²SCAN puts rutile above anatase, and hcp Co above bcc."], "caution": "Some of these results are doubtful; see the notes after them.", "values": {"electron_mass_mₑ": 0.29, "electron_masses_by_direction_mₑ": {"in the ab plane": 0.21, "along c": 1.2}, "electron_density_of_states_mass_mₑ": 0.37, "effective_density_of_conduction_states_at_300_K_per_cm3": 5.7e+18, "conduction_bottom_at": "zone-boundary point k = (0, 0, 1)", "distance_to_the_next_conduction_band_eV": 0.99, "hole_mass_mₑ": 0.42, "hole_masses_by_direction_mₑ": {"in the ab plane": 0.94, "along c": 0.2}, "hole_density_of_states_mass_mₑ": 0.52, "effective_density_of_valence_states_at_300_K_per_cm3": 9.4e+18, "valence_top_at": "Γ", "distance_to_the_next_valence_band_eV": 0.13}, "structure": {"cell": {"a": 4.002, "c": 13.28}, "sites": [["Ba", "2a", 0, 0, 0], ["Zn", "4d", 0, 0.5, 0.25], ["P", "4e", 0, 0, 0.3585]], "relaxed_in": "r²SCAN", "starting_structure": "a measured one from the Crystallography Open Database"}, "ground_state": {"method": "r²SCAN", "program": "dft", "energy_above_hull_meV_per_atom": 25, "magnetic_order": "none"}, "notes_on_the_results": {"notes": ["The gap of these bands, 0.14 eV, is well under HSE06's with spin–orbit coupling, 0.53, so a light band's mass is probably too light.", "The remaining notes are on the crystal's structure and ground state.", "The crystal lies 25 meV per atom above another structure of this formula, one built by analogy with a form of BaZn₂As₂, in space group Pnma.", "In r²SCAN, a gap as narrow as this crystal's is often half the real one, or less."], "on_the_method": {"known_error": "These bands' gap is far from HSE06's, which our tests don't cover, and a light band's mass can then be off by a factor of two or more."}}, "run_times": {"this_property": ["r²SCAN single point with band energies, 6 runs (5 atoms, 243 k-points): from 3 s (bands at 60 k-points) to 9 s (bands at 247 k-points) on 4 vCPUs (AMD EPYC), summing to 39 s.", "BoltzTraP2, band interpolation and Boltzmann transport (5 atoms, 4 bands, 604 irreducible k-points): 28 s on 4 vCPUs (AMD EPYC).", "Together these used 4.5 vCPU-minutes."]}}